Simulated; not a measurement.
{"what": "Modifying a surface, as before an etch: H replaced by Br, on Si₀.₅Ge₀.₅(100)-(2×1), with one H on each dimer atom", "coverage": "6 exchanges in the cell, which is 4.9 per nm², or 3/4 for each (1×1) cell of the unreconstructed face", "series": "The coverage changes, through 1, 2, 4, 6 and 8 in the cell.", "method": "Plane-wave PAW DFT in our DFT code, with a smooth cutoff centred on 570 eV, a Γ-centred 3×3 mesh, a dipole correction, and Gaussian smearing of 0.02 eV, extrapolated to zero. Slabs and gases were relaxed in r²SCAN+rVV10. RPBE, rev-vdW-DF2 and HSE06 are single points on the r²SCAN+rVV10 structures and lattice, and of those only rev-vdW-DF2 has dispersion. The cell keeps the untreated lattice, so a modified layer can be strained. Energies have no zero-point, thermal or spin–orbit terms, and none is a barrier. Each slab's energy had a search for lower electronic states, spin-polarised ones included (a lighter one in HSE06). Each gas is the lowest of a few shapes, in each functional's own lowest spin, which needn't be the measured ground state.", "starting_surface": "Ge₂₈H₂₄Si₂₈, over 122.5 Å². The slab was cut from the bulk crystal, with 7 atomic layers and an H-capped back. The lowest 2 layers and their H are held. The alloy is one random arrangement, with each layer half Ge and every dimer Si–Ge, whereas Ge gathers at a real face.", "search": "Basin hopping with short anneals, on the learned potentials PET-MAD-XS and PET-MAD-S (1.6), which have no spin, tried 5,952 structures, with the added atoms on the surface, in its bonds and beneath it. The lowest structures with other added elements were also tried here, first on a learned potential. The surface's own atoms could move, but none was added or lost beyond the exchange, which fixes only the net composition. A structure didn't count if a molecule had come off (but for a hydride that hydrogen bonds hold), if two like added atoms had bonded, if one lay among the held atoms, or if it stood over 6 Å above the starting top. Nor did a plain overlayer beneath which Si and Ge had changed places, though in r²SCAN+rVV10 two such exchanges together lowered the bare face's mean reaction energies with H, F, Cl and Br by 1 to 14% (0.06 to 0.77 eV a cell). DFT calculated 16 of them and relaxed 8, with PET-MAD-S choosing the optimiser's steps. The lowest in this cell needn't be the real surface's form, nor one that it can reach.", "known_errors": "This kind's check against measurements passed for structures, and missed for energies and levels. In r²SCAN+rVV10, 25 bond lengths of adatoms on metals, Si and Ge were off by a mean 1.3% (0.03 Å), and the commonest site was right in all 30 layers, though for I on Ni(100) the lowest structure was a rebuilt one, and not the measured overlayer. It overbound H, O, Cl and I on metals by a mean 12% of the bond to the free atom (0.41 eV in 14 cases, against a mark of 8%), and by 28% in the four with a halogen. On those 14, rev-vdW-DF2 erred by 12% and RPBE by 5%. They take the lowest calculated coverage, which can be below the measured one. In r²SCAN+rVV10, eight changes of a work function, ionisation energy or electron affinity were off by a mean 38% (0.51 eV, against a mark of 25%), and 11 of 12 measured signs were right. The largest error was 87% (2.6 eV), for O on diamond, where the search found a rebuilt layer that the real surface needn't have. No binding energy was checked on a semiconductor. Against nine measured enthalpies of reactions among main-group gases, the bare electronic energies were off by a mean 2% (0.16 eV) in r²SCAN+rVV10, 8% in RPBE, 5% in rev-vdW-DF2 and 2% in HSE06. Against four of tungsten's fluorides, which also lack spin–orbit coupling, r²SCAN+rVV10 overbound by a mean 7% (0.9 eV). Removal energies haven't been checked against measurements, and aren't etch rates. They can jump by several eV between coverages, with how well the hole heals. Of about 1,600 whose remaining atoms another calculation also reached, a fifth were over 10% lower with the rest in its lowest known form. RPBE's removal energies can be far below the others'. In one test each on Si, TiN and HfO₂, relaxing the slabs in RPBE at its own volume raised them by 1, 5 and 19% (up to 0.65 eV), which closed under a fifth of that difference. A second search, twice as hard and from another seed, ended over 0.05 eV a cell above or below the first in 3 of 78 plain overlayers, and in 33 of 76 rebuilt layers. Those 33 differed by a median 3% of the mean reaction energy (0.04 eV), and four by over 10%. On the same structures and one k-point, VASP differed from our DFT code by a mean 0.7% in both 173 reaction energies (0.01 eV) and 100 removal energies (0.03 eV).", "lowest_structure_in_r²SCAN+rVV10": "The added atoms lie on the surface, and break none of its back bonds.", "reaction_energies_eV (negative is downhill)": [{"reaction": "H(surface) + HBr(g) → Br(surface) + H₂(g)", "mean_from_the_starting_surface": {"r²SCAN+rVV10": -0.87, "RPBE": -0.62, "rev-vdW-DF2": -0.87, "HSE06": -0.65}, "methods_on_its_sign": "they agree", "mean_from_4_to_6_in_the_cell": {"r²SCAN+rVV10": -0.76, "RPBE": -0.47, "rev-vdW-DF2": -0.77, "HSE06": -0.51}}, {"reaction": "H(surface) + 1/2 Br₂(g) → Br(surface) + 1/2 H₂(g)", "mean_from_the_starting_surface": {"r²SCAN+rVV10": -1.39, "RPBE": -1.1, "rev-vdW-DF2": -1.32, "HSE06": -1.19}, "methods_on_its_sign": "they agree"}], "taking_off_an_atom": {"about": "The energy to take one atom of the surface into the gas, alone or with ligands from within 5 Å. PET-MAD-S ranked up to 12 unlike atoms that have enough within that reach, mostly with only their own and the nearest others, and DFT relaxed what the easiest of those left behind. That had no further search, so each value is an upper bound on its reaction's energy in this cell. A lone atom was taken from a modified site. Bonds and moves are net changes, since a like atom can drop into the hole. Only these products were tried.", "from_this_surface": [{"leaves_as": "SiBr(g)", "its_unpaired_electrons_in_r²SCAN+rVV10": 1, "energy_eV": {"r²SCAN+rVV10": 5.7, "RPBE": 4.28, "rev-vdW-DF2": 5.05, "HSE06": 5.38}, "methods_on_the_sign": "they agree", "bonds_cut": {"Ge–Si": 3}, "its_ligands": "It had 1 of its 1 ligand already.", "atoms_tried": 8, "largest_move_of_the_rest_Å": 0.97}, {"leaves_as": "GeBr(g)", "its_unpaired_electrons_in_r²SCAN+rVV10": 1, "energy_eV": {"r²SCAN+rVV10": 5.11, "RPBE": 3.68, "rev-vdW-DF2": 4.47, "HSE06": 4.8}, "methods_on_the_sign": "they agree", "bonds_cut": {"Ge–Ge": 2, "Ge–Si": 1}, "its_ligands": "It had 1 of its 1 ligand already.", "atoms_tried": 8, "largest_move_of_the_rest_Å": 1.04}, {"leaves_as": "GeBr₄(g)", "its_unpaired_electrons_in_r²SCAN+rVV10": 0, "energy_eV": {"r²SCAN+rVV10": 7.09, "RPBE": 5.09, "rev-vdW-DF2": 6.25, "HSE06": 6.36}, "methods_on_the_sign": "they agree", "bonds_cut": {"Ge–Ge": 2, "Ge–Si": 1, "Si–Br": 3}, "its_ligands": "It had 1 of its 4 ligands, and took 3 from other atoms.", "atoms_tried": 4, "largest_move_of_the_rest_Å": 0.7}], "from_the_starting_surface": [{"leaves_as": "SiH(g)", "its_unpaired_electrons_in_r²SCAN+rVV10": 1, "energy_eV": {"r²SCAN+rVV10": 6.18, "RPBE": 5.19, "rev-vdW-DF2": 5.57, "HSE06": 5.98}, "methods_on_the_sign": "they agree", "bonds_cut": {"Ge–Si": 2, "Si–Si": 1, "Si–H": 1, "Ge–H": 1}, "net_bonds_gained_by_the_rest": {"Si–H": 1}, "its_ligands": "It had 1 of its 1 ligand, but by the net change it left 1 of those behind, and took 1 from other atoms.", "atoms_tried": 10, "largest_move_of_the_rest_Å": 1.93}, {"leaves_as": "GeH(g)", "its_unpaired_electrons_in_r²SCAN+rVV10": 1, "energy_eV": {"r²SCAN+rVV10": 5.93, "RPBE": 4.78, "rev-vdW-DF2": 5.34, "HSE06": 5.79}, "methods_on_the_sign": "they agree", "bonds_cut": {"Ge–Ge": 2, "Ge–Si": 1}, "its_ligands": "It had 1 of its 1 ligand already.", "atoms_tried": 10, "largest_move_of_the_rest_Å": 1.14, "with_the_rest_in_its_lowest_known_form": {"about": "Another calculation reached a lower structure of the remaining atoms, from another starting surface on the same held atoms. Getting there from this one may take several hops, which weren't calculated.", "energy_eV": {"r²SCAN+rVV10": 5.74, "RPBE": 4.57, "rev-vdW-DF2": 5.11, "HSE06": 5.59}}}]}, "the_modified_layer": {"about": "All in r²SCAN+rVV10, as means over each group. For the surface's own atoms, two numbers are the values before and after the modification. Bonds are judged by distance. A back bond joins two of the starting surface's atoms, other than H and terminal groups, and counts as broken once it's 25% longer or another atom has gone into it. ICOHP (more negative for a stronger covalent bond, and not a bond energy) and the bond order ICOBI come from our DFT code's own, still provisional projection, and compare only between bonds of the same elements. Bader's charges are left out where their basins are in doubt. Löwdin's depend on the projection, and show only trends.", "added_atoms": [{"atoms": "4 Br, bonded to 1 Si", "height_over_those_Å": 2.06, "Bader_charge_e": -0.68, "Löwdin_charge_e": -0.14, "Br–Si": {"length_Å": 2.226, "ICOHP_eV": -6.47, "ICOBI": 0.94}}, {"atoms": "2 Br, bonded to 1 Ge", "height_over_those_Å": 2.21, "Bader_charge_e": -0.44, "Löwdin_charge_e": -0.17, "Br–Ge": {"length_Å": 2.319, "ICOHP_eV": -5.78, "ICOBI": 0.92}}], "lowest_and_highest_added_atom_over_the_starting_top_Å": [0.53, 0.76], "mean_distance_to_the_nearest_like_added_atom_Å": {"Br": 3.98}, "the_surface's_atoms": [{"atoms": "2 Ge, bonded to 1 Br of the added atoms", "rise_Å": -0.02, "Bader_charge_e": [0.19, 0.3], "change_of_Löwdin_charge_e": 0.15, "back_bonds_an_atom": {"before": 3.0, "kept": 3.0}, "kept_back_bonds": {"to": "Ge, Si", "length_Å": [2.439, 2.451], "ICOHP_eV": [-5.14, -5.02], "ICOBI": [0.911, 0.85]}}, {"atoms": "4 Si, bonded to 1 Br of the added atoms", "rise_Å": -0.01, "Bader_charge_e": [0.86, 0.79], "change_of_Löwdin_charge_e": 0.14, "back_bonds_an_atom": {"before": 3.0, "kept": 3.0}, "kept_back_bonds": {"to": "Ge, Si", "length_Å": [2.398, 2.4], "ICOHP_eV": [-5.32, -5.27], "ICOBI": [0.924, 0.876]}}], "broken_back_bonds_in_the_cell": 0}, "levels_eV": {"about": "The edges are the highest filled and lowest empty levels on the mesh, from the vacuum over the top face. The whole slab's are often states of its untreated back, so the upper half's take only levels with a third or more of their weight above about the starting slab's middle, and can jump by 1 eV or more as a level crosses that share. They are a thin slab's, which may be surface states, and aren't the bulk's ionisation energy or electron affinity.", "edges": {"r²SCAN+rVV10": {"before": {"whole_slab": [-5.04, -3.58], "upper_half": [-5.04, -3.58]}, "after": {"whole_slab": [-5.85, -4.51], "upper_half": [-5.85, -4.51]}}, "HSE06": {"before": {"whole_slab": [-5.24, -3.4], "upper_half": [-5.24, -3.4]}, "after": {"whole_slab": [-6.12, -4.38], "upper_half": [-6.12, -4.38]}}}, "rise_of_the_vacuum_level_over_the_held_atoms'_potential": {"r²SCAN+rVV10": 0.87, "RPBE": 0.79, "rev-vdW-DF2": 0.8, "HSE06": 0.93}}, "other_structures": {"others_that_r²SCAN+rVV10_relaxed_to_within_0.01_to_0.2_eV_a_cell": 5, "some_with_other_sites_or_bonds (which needn't be the next lowest)": [{"r²SCAN+rVV10_energy_above_this_one_eV_a_cell": 0.1, "added_atoms": "3 Br bonded to 1 Ge; 3 Br bonded to 1 Si. Broken bonds of the surface's own: 0."}, {"r²SCAN+rVV10_energy_above_this_one_eV_a_cell": 0.51, "added_atoms": "4 Br bonded to 1 Si; 2 Br bonded to 1 Ge. Broken bonds of the surface's own: 2. New ones: 2."}]}, "structure": {"about": "Relaxed in r²SCAN+rVV10, in Cartesian Å, and without its 54 deepest atoms.", "cell": [[11.067, 0.0, 0.0], [0.0, 11.067, 0.0], [0.0, 0.0, 30.0]], "added": ["Br 8.22 2.87 13.36", "Br 2.77 2.67 13.33", "Br 0.06 5.60 13.22", "Br 10.94 0.01 13.14", "Br 5.52 5.83 13.14", "Br 5.55 10.78 13.14"], "others": ["H 2.66 8.52 12.58", "H 8.37 8.17 12.56", "Ge 7.74 3.34 11.15", "Ge 2.28 8.86 11.14", "Si 10.53 6.09 11.13", "Ge 8.78 7.80 11.13", "Ge 3.29 2.16 11.13", "Si 5.02 0.41 11.09", "Si 6.03 5.13 11.09", "Si 0.50 10.55 11.07", "Ge 4.21 4.09 9.94", "Ge 6.84 1.42 9.93", "Ge 1.29 7.00 9.91", "Si 9.77 9.60 9.89", "Ge 9.65 4.24 9.88", "Si 1.44 1.28 9.85", "Si 7.00 6.87 9.83", "Si 4.08 9.75 9.83", "Ge 8.35 11.06 8.62", "Si 5.54 8.31 8.62"]}, "run_times": ["r²SCAN+rVV10 relaxation of the starting surface in our DFT code, with other functionals' single points (80 atoms): 508 s on 16 vCPUs (AMD EPYC).", "r²SCAN+rVV10 relaxations of a gas in our DFT code, with other functionals' single points, 8 runs (2 to 5 atoms): 29 to 864 s each on 8 vCPUs (AMD EPYC, Intel Xeon).", "relaxations with the treatment undone, on the learned potential PET-MAD-S (1.6): 69 s on 16 vCPUs (AMD EPYC).", "r²SCAN+rVV10 relaxations of the surfaces that products leave behind, in our DFT code, with other functionals' single points, 3 runs (78 atoms): 1,415 to 6,757 s each on 16 vCPUs (AMD EPYC).", "HSE06 single points in our DFT code, from r²SCAN+rVV10's states (80 atoms): 94 s on one H200.", "HSE06 single points in our DFT code, from r²SCAN+rVV10's states (78 atoms): 52 s on one H100.", "basin hopping on the learned potentials PET-MAD-XS and PET-MAD-S (1.6), 2 runs (80 atoms): 749 to 896 s each on 16 vCPUs (AMD EPYC).", "r²SCAN+rVV10 relaxations of a coverage's candidates in our DFT code, with other functionals' single points (80 atoms): 2,475 s on 16 vCPUs (AMD EPYC).", "relaxations with a learned potential, and not DFT, 2 runs (80 atoms): 1 s each on one shared H100.", "HSE06 single points in our DFT code, from r²SCAN+rVV10's states (78 atoms): 7,473 s on 32 vCPUs (Intel Xeon).", "a look for atoms to remove, on the learned potential PET-MAD-S (1.6): 118 s on 16 vCPUs (AMD EPYC 9755)."]}